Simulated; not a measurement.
{"material": "amorphous Sn₅₆Al₃₉In₅ oxide", "nominal_atomic_percent": {"Al": 14.03, "In": 1.8, "O": 64.03, "Sn": 20.14}, "how_its_cells_were_made": "The learned potential PET-MAD-S 1.6 cooled 6 melts of about 100 atoms (starting temperature 3300 to 3700 K) at 74 to 82 K/ps, with its pressure corrected to DFT's, to 45% of their starting temperature, and then to 300 K in a few ps. VASP, in r²SCAN+rVV10 without spin, then relaxed each glass's atoms and volume at 0 K. Springs kept the hot anions from pairing. So fast a quench leaves more disorder than a real glass has, and the composition may really crystallise or unmix.", "cell": "Number 1 of 6. One cell's values scatter about the glass's.", "atoms_in_the_cell": {"Al": 14, "In": 2, "O": 64, "Sn": 20}, "structure": {"method": "A learned potential's quench, last relaxed in r²SCAN+rVV10 by our DFT code.", "cubic_cell_side_angstrom": 10.494, "positions_angstrom": {"Al": [[10.11, 5.56, 4.1], [1.16, 5.53, 1.21], [4.72, 10.34, 0.49], [5.17, 2.15, 1.83], [4.27, 4.81, 1.97], [0.06, 4.1, 6.95], [9.25, 1.1, 8.31], [5.31, 1.43, 8.07], [2.56, 6.52, 6.69], [9.83, 10.22, 3.07], [8.63, 6.85, 6.96], [8.7, 4.15, 1.7], [7.56, 5.64, 4.57], [2.46, 0.65, 2.8]], "In": [[3.68, 6.89, 10.04], [1.85, 1.47, 8.04]], "O": [[9.61, 9.26, 4.67], [0.86, 0.52, 3.82], [10.29, 7.65, 7.32], [6.03, 1.15, 0.58], [3.37, 1.27, 4.29], [6.94, 4.07, 5.1], [9.93, 0.24, 6.78], [6.73, 5.29, 8.6], [2.45, 9.32, 2.72], [6.85, 6.19, 6.31], [3.74, 1.99, 8.85], [2.01, 10.03, 7.14], [4.14, 8.66, 4.56], [5.31, 10.36, 9.12], [4.87, 3.5, 3.08], [8.21, 7.4, 9.22], [4.2, 6.13, 6.18], [4.87, 3.5, 0.66], [5.38, 8.61, 7.2], [0.87, 6.12, 3.03], [1.55, 0.69, 1.16], [4.26, 3.37, 6.18], [3.85, 0.98, 1.65], [8.05, 9.97, 2.58], [8.65, 5.13, 3.14], [7.63, 2.78, 2.18], [0.5, 8.49, 9.77], [10.37, 8.93, 1.89], [7.92, 8.52, 6.88], [1.71, 3.14, 3.57], [6.29, 2.9, 8.01], [4.09, 5.04, 8.71], [9.06, 6.44, 5.22], [10.16, 6.29, 0.35], [2.36, 7.22, 1.3], [1.78, 7.57, 5.37], [2.64, 4.44, 1.31], [5.07, 6.08, 1.02], [6.58, 9.27, 4.69], [6.63, 1.17, 5.68], [10.41, 3.84, 1.31], [5.9, 1.16, 3.25], [8.96, 1.45, 4.49], [9.68, 1.12, 1.8], [7.63, 0.38, 7.91], [8.65, 2.09, 9.96], [5.25, 9.08, 1.59], [5.61, 7.75, 9.58], [1.88, 5.66, 9.9], [6.4, 6.81, 3.81], [1.35, 5.35, 7.2], [9.33, 2.83, 7.64], [10.18, 4.12, 5.17], [4.4, 0.5, 6.81], [7.88, 4.65, 0.23], [8.12, 9.75, 10.31], [2.79, 7.57, 8.11], [3.28, 9.41, 10.11], [7.7, 7.33, 1.41], [3.63, 5.67, 3.52], [1.21, 2.65, 6.49], [0.23, 0.78, 9.25], [1.42, 3.05, 9.51], [9.39, 5.31, 7.92]], "Sn": [[7.2, 2.41, 4.15], [9.26, 8.14, 0.39], [3.74, 9.38, 8.02], [7.87, 0.9, 1.05], [0.3, 2.05, 0.38], [1.64, 9.16, 0.82], [3.43, 3.45, 4.44], [3.28, 3.7, 9.94], [6.73, 6.29, 10.38], [2.59, 7.41, 3.42], [5.4, 4.69, 7.17], [8.13, 10.27, 5.85], [0.45, 6.53, 8.88], [0.35, 2.22, 4.73], [4.95, 0.17, 4.85], [6.69, 8.5, 2.71], [5.53, 7.55, 5.53], [7.99, 3.75, 8.86], [6.95, 9.04, 8.65], [0.53, 9.08, 6.15]]}}, "density": {"method": "The volume that VASP's r²SCAN+rVV10 gave after the learned potential's quench.", "known_error": "It was 4% from the measured density (root mean square) in 45 oxide glasses and dense films.", "g_per_cm3": 5.76}, "thermal_conductivity": {"method": "Calculated by the harmonic theory of Allen and Feldman, in r²SCAN+rVV10 without spin, by our plane-wave PAW DFT code. That relaxed the cell's atoms again at its volume, to 0.003 eV/Å, and found its force constants by perturbation theory, at 500 eV and Γ. They were interpolated to 4×4×4 wavevectors, with the long-ranged forces of the Born charges. A mode's diffusivity sums its couplings to the others by the heat flux, and we gave that sum's delta function a Gaussian's standard deviation of 1.3 meV, which is four spacings of the lower half of the modes. The modes have Bose–Einstein statistics, and the structure is frozen at every temperature. Anharmonicity, the long free paths of sound waves, any electrons' heat and a film's interfaces are left out.", "known_error": "It usually reads low, and it failed its check on films. For about 55 bulk oxide glasses at room temperature, it gave a median 0.8 of the measured value, and 0.65 to 1.1 for eight in ten. About a quarter of those were measured as diffusivities, which we multiplied by our own heat capacities. For 19 oxide and nitride films the median was 0.8 too, but that range was 0.5 to 1.6, and it predicted the changes between one laboratory's films no better than assuming none. In–Zn and In–Ga–Zn oxides read 0.45 to 0.75, and no oxide of Hf or Zr could be checked. Other temperatures are nearly unchecked, and the cold values can be much lower still, as Si₃N₄'s was at 100 K.", "at_300_k_w_per_m_k": 0.938, "along_x_y_and_z_at_300_k_w_per_m_k": [0.97, 0.899, 0.946], "by_temperature_w_per_m_k": {"100 K": 0.422, "150 K": 0.61, "200 K": 0.755, "250 K": 0.861, "300 K": 0.938, "400 K": 1.04, "500 K": 1.09, "600 K": 1.12}}, "dielectric_response": {"method": "Perturbation theory in r²SCAN+rVV10 by our DFT code, on a shifted 2×2×2 mesh, with the ions' part from the harmonic modes at Γ. One soft mode can dominate that part in a cell.", "known_error": "These weren't themselves checked against measurements. In 356 oxide cells both constants were a median 2% above those of a method in VASP, whose static constant erred by about 25% against measured oxides. That one was 1.6 to 1.8 times too high for five of nine films with much La or Zr, and only 0.4 to 0.6 of the four highest measured constants, those of Nb₂O₅, SrTa₂O₆, LaLuO₃ and a bismuth borate.", "electronic_dielectric_constant": 3.9, "static_dielectric_constant": 14.1, "mean_born_charges_e": {"Al": 2.99, "In": 3.31, "O": -2.02, "Sn": 4.04}}, "run_times": ["r²SCAN+rVV10 relaxation, perturbation theory with a field and Allen–Feldman sums in our DFT code (100 atoms): 505 s on 16 vCPUs (AMD EPYC)."]}